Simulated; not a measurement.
{"formula": "CoRuS4", "space_group": "P2_1/c", "property": "relaxed structure and formation energy", "method": {"name": "r²SCAN", "program": "dft", "known_error": "On magnetic metals in our tests, it missed measured formation enthalpies by 0.08 eV per atom and volumes by 2% on average. Its competing phases and elements may have used one too. Put on one zero, their energies agreed within 0.13 meV per atom in nine of ten, but about one magnetic run in fifty ended in another state."}, "notes": ["A learned potential took the relaxation's first steps, and DFT finished it. No distortion of lower symmetry was looked for, except any that an order of spins or orbitals brings, so the crystal may be unstable against one.", "The hull is built from a list of measured and predicted phases of these elements, in the same method. Most of those were relaxed by a learned potential and then loosely by DFT, which in a few left the potential's cell as it was.", "In our tests the cohesive energies of 22 transition metals missed by 0.4 eV per atom on average, and a compound carries its elements' errors in proportion.", "The states at the Fermi level are averaged over about 0.1 eV.", "A label such as S1 counts that element's sites, in the structure's order.", "Our list of phases has no other structure of this formula, so none was compared.", "The relaxed crystal is itself among the listed phases, one from the Materials Project.", "Without a U, r²SCAN can turn an insulating sulfide or selenide with moments into a metal, as r²SCAN did GaV₄S₈ in our tests, though most such metals had no gap in HSE06 either.", "r²SCAN can give a metal moments that are too large, or that the real one lacks, and can choose the wrong order."], "structure": {"cell": {"a": 5.559, "b": 5.601, "c": 5.617, "beta": 90.64}, "sites": [["Co", "2a", 0, 0, 0], ["Ru", "2d", 0.5, 0, 0.5], ["S", "4e", 0.1077, 0.1111, 0.6082], ["S", "4e", 0.3866, 0.6097, 0.6098]], "relaxed_in": "r²SCAN", "before_relaxation": {"source": "a calculated one from the Materials Project", "space_group": "P2_1/c", "cell": {"a": 5.569, "b": 5.602, "c": 5.614, "beta": 90.52}, "sites": [["Co", "2a", 0, 0, 0], ["Ru", "2d", 0.5, 0, 0.5], ["S", "4e", 0.108, 0.1141, 0.6116], ["S", "4e", 0.3834, 0.6106, 0.611]]}}, "values": {"formation_energy_eV_per_atom": -0.567, "energy_above_hull_meV_per_atom": 15, "cohesive_energy_eV_per_atom": 4.37, "band_gap_eV": 0.0, "states_at_fermi_level_per_eV_per_atom": 0.18, "unenhanced_sommerfeld_coefficient_mJ_per_K2_per_mol_of_atoms": 0.43, "density_g_per_cm3": 5.47, "volume_Å3_per_atom": 14.57, "magnetic_order": "ferromagnetic", "kind_of_order_is_decided_in_this_method": true, "net_moment_μB_per_formula_unit": 1.0, "dimensions_of_bonding": 3, "is_polar": false, "nearest_neighbours_Å": {"S–S": 2.1, "Co–S": 2.31, "Ru–S": 2.35}, "neighbours": {"Co": "6 S (2 at 2.31, 2 at 2.34 and 2 at 2.37 Å) [CoS₆ octahedron, angles 86 to 94°]", "Ru": "6 S (2 at 2.35 and 4 at 2.36 Å) [RuS₆ octahedron, angles 86 to 94°]", "S1": "1 S at 2.10 Å, 2 Co at 2.34 and 2.37 Å and 1 Ru at 2.35 Å", "S2": "1 S at 2.16 Å, 1 Co at 2.31 Å and 2 Ru at 2.36 Å"}, "shortest_distances_of_other_pairs_Å": {"Co–Ru": 3.93, "Co–Co": 3.97, "Ru–Ru": 3.97}, "lowest_mixture_of_other_formulas": [{"formula": "CoS2", "space_group": "Pa-3", "share_of_atoms": 0.5, "formation_energy_eV_per_atom": -0.46, "structure_is_from": "the Materials Project"}, {"formula": "RuS2", "space_group": "Pa-3", "share_of_atoms": 0.5, "formation_energy_eV_per_atom": -0.703, "structure_is_from": "the Materials Project"}], "energy_above_that_mixture_meV_per_atom": 15}, "notes_on_the_results": {"notes": ["Through its 6 S, Co shares corners with 4 Co (Co–S–Co 115°) and 8 Ru. Through its 6 S, Ru shares corners with 8 Co and 4 Ru (Ru–S–Ru 115°).", "The formation energy is relative to ferromagnetic fcc Co (lower in r²SCAN than its usual form), hcp Ru and orthorhombic S₈.", "It has no gap, as the valence and conduction bands overlap, by at least 0.52 eV."]}, "run_times": {"relaxation_and_ground_state": ["r²SCAN single point, 2 runs (12 atoms): 13 s (48 k-points, spin-polarised) and 19 s (250 k-points, light settings) on 4 vCPUs (AMD EPYC).", "r²SCAN single point, 23 runs (spin-polarised): from 9 s (12 atoms, 250 k-points, light settings) to 91 s (48 atoms, 140 k-points) on 16 vCPUs, summing to 11 min.", "r²SCAN relaxation, 2 runs (spin-polarised): 19 s (12 atoms, 250 k-points, 6 steps) and 43 s (24 atoms, 120 k-points, 4 steps) on 16 vCPUs (AMD EPYC).", "r²SCAN single point with band energies, 4 runs (12 atoms, 560 k-points, spin-polarised): from 23 s (bands at 15 k-points) to 45 s (bands at 334 k-points) on 16 vCPUs (AMD EPYC), summing to 1.9 min.", "Together these used 3.8 vCPU-hours."]}}